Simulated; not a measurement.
{"formula": "Y3CoAl3Sn2", "space_group": "P-62m", "property": "magnetic moments under pressure", "method": {"name": "r²SCAN, from cells of slightly less and more volume with the shape and atoms relaxed, at 0 K", "program": "dft", "known_error": "In our tests of r²SCAN on three strongly magnetic metals, the net moment's fall with pressure was within 12% of the measured one in two of them, but three times too small in YFe₂, and in 29 crystals whose d ln m/d ln V was 1 or more, another meta-GGA found no magnetic order in half, and typically differed by a factor of two in the rest."}, "notes": ["The values leave out spin–orbit coupling.", "The remaining notes are on the crystal's structure and ground state.", "r²SCAN puts the magnetic metals Cr, Fe and Co too low in energy beside many of their compounds, so one that has been made can seem unstable, most of all where that element is among its competing phases."], "caution": "Some of these results are doubtful; see the notes after them.", "values": {"log_moment_slope_with_log_volume": null, "hydrostatic_bulk_modulus_GPa": 78.5}, "structure": {"cell": {"a": 7.214, "c": 4.272}, "sites": [["Y", "3f", 0.3834, 0, 0], ["Co", "1a", 0, 0, 0], ["Al", "3g", 0.7842, 0, 0.5], ["Sn", "2d", "1/3", "2/3", 0.5]], "relaxed_in": "r²SCAN", "starting_structure": "a calculated one from the Alexandria database"}, "ground_state": {"method": "r²SCAN", "program": "dft", "energy_above_hull_meV_per_atom": 57, "magnetic_order": "antiferromagnetic", "kind_of_order_is_decided_in_this_method": false}, "notes_on_the_results": {"notes": ["With 2% less and more volume (steps of 0.02 in ln V), and the shape and atoms relaxed, in the same magnetic order, the pressure changes by +1.64 and −1.50 GPa, which is a bulk modulus of 78.5 GPa. Each 1% of volume changes a by 0.38% and c by 0.25%.", "The integral of the spin density's size, which is 0.08 μB per atom, changes by −56.96% when squeezed and by +33.64% when stretched. Those make no single slope, as where the spin state changes. The squeezed side alone gives a d ln m/d ln V of 28.48 and the stretched side 16.82, and neither counts as a result.", "The remaining notes are on the crystal's structure and ground state.", "The magnetic order is undecided, since the lowest states are too close to rank with confidence. DFT often gives a metal weak moments that the real one lacks, so this one's may not be real."]}, "run_times": {"this_property": ["r²SCAN relaxation in a fixed cell, 6 runs (18 atoms, 294 k-points, spin-polarised): from 29 s (1 step) to 60 s (4 steps) on 16 vCPUs (AMD EPYC), summing to 4.4 min."]}}